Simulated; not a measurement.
{"subject": "A step of wet etching: the Si–N bond of Si(NH₂)(OH)₂–NH₂, attacked in water by HF, with 3 further water molecules", "context": "The cluster is a free molecule that stands for one site of silicon nitride, with no lattice to hold it. The etchant is met in dilute HF. Clusters and etchants are crossed systematically, so this needn't be a workable etch, and one step's rate isn't a film's etch rate.", "cluster_smiles": "N[Si:1](O)(O)[NH2:2]", "etchant_smiles": "[FH:3]", "numbered_atoms": "1 is the centre, 2 leaves it, and 3 or an atom like it attacks. Protons on N, O, S and halogens are free to move, so the names are of the starting forms.", "total_charge": 0, "method": {"search": "A learned potential (OrbMol-v2), with a correction for the solvent that we fitted to DFT, searched at random for the complexes, intermediates and saddles, with protons passing directly or by way of the other molecules. It kept only paths on which the named etchant breaks the named bond, though a water may bind the centre too, and which leave the cluster's other bonds whole. So an attack by another of the molecules, on another bond or on a capping group may be faster. Most of that search ran on a quicker network that we taught to copy the potential, which then refined the lowest. All structures are closed shells, so no path by way of radicals, or of the solid's own electrons and holes, was searched.", "structures_and_vibrations": "B3LYP-D4 in PySCF, in a C-PCM continuum of water with SMD's radii (but at least 2 Å for metals), then converged the lowest candidates, followed each saddle downhill to both its ends by relaxations in short steps, and gave the vibrations, by differences of its forces. Its basis is def2-SVP on H to F, and def2-TZVP on heavier atoms without the main groups' f functions, with diffuse functions on N, chalcogens and halogens. Every structure, vibration and energy here is from DFT or beyond. ", "energies": "Final energies are single points by PySCF, in the def2-TZVPD basis with density fitting, in SMD's continuum of water at 25 °C, with SMD18's radii for Br and I and at least 2 Å for each metal. Elements past Kr have def2's scalar-relativistic core potentials, and there is no other relativity, no spin–orbit coupling and no counterpoise correction. The second continuum is C-PCM, with 1.2 times the van der Waals radii (1.32 Å for H, and at least 2.4 Å for metals) and no surface tensions. The values in a vacuum are on the same structures. There most ions with two or more negative charges don't bind their last electrons, which only the basis holds in. CCSD(T) is a composite estimate of its basis limit in a vacuum, with ωB97M-V's solvation energy added: Hartree–Fock in quadruple zeta, MP2's correlation extrapolated from triple and quadruple zeta (both by PySCF), and Psi4's DLPNO-CCSD(T) less its local MP2 in triple zeta, with its normal cut-offs, but for a tight one on pairs and looser ones on triples. The bases are jun-cc-pV(n+d)Z for H, B to F and Al to Cl, cc-pwCVnZ for the d block, and aug-cc-pwCVnZ less its highest diffuse shell for the heavier p block, with core potentials from Cu on. The d block's outer cores and the heavier p block's d shells are correlated, and other cores are frozen. On 14 small reactions of ours, the local approximation was 0.014 eV (0.6% of their mean size) from canonical CCSD(T) on average, and at most 0.04 eV (3%), and bound every complex a little too weakly.", "charges_and_bond_orders": "Charges, Wiberg's bond orders (both in intrinsic atomic orbitals) and frontier levels are ωB97M-V's in SMD. Atoms are numbered by their lines in that point's own structure, and angles are in degrees.", "free_energies": "A free energy adds to each method's energy the zero-point and thermal terms of a rigid rotor and harmonic oscillator, with Grimme's free-rotor entropy for soft modes, at 1 mol/L. Each state is the lowest arrangement that was found for it, with no symmetry number or entropy of conformers, so values are for one bond. Changes of conformer and of hydrogen bonds, the moves of protons away from an intermediate's centre or within the reactants' and products' complexes, and a metal's uptake of water are all taken to be fast.", "barriers_and_rates": "The barrier is the largest rise in free energy along the path, from the separate reactants, their complex, or any intermediate that is reached before that rise's top. B3LYP-D4, with estimated thermal terms, judges which minima off the path are so reached. But where such a minimum seemed deep enough to raise the barrier, and its way in lay within about 30 kJ/mol of that top, ωB97M-V at 25 °C settles it for all methods. Every method's barrier is along the path that is lowest by ωB97M-V, which needn't be its own lowest. Rates are Eyring's, with no tunnelling or recrossing. The continuum is that of pure water at 25 °C at every temperature, which is a rough stand-in for a hot or concentrated bath, and its own entropy is counted in the energy. Bringing molecules together costs a gas's entropy here, so a barrier from the separate reactants probably grows too fast with temperature, by roughly 15 kJ/mol in 100 K, and these rates give no reliable activation energy."}, "known_errors": "These calculations missed their check against measurements, in every method. On 31 measured rates of molecules in water, ωB97M-V's barriers are 13 kJ/mol (17%) off on average, which is over a hundredfold in rate. It orders 49 of 53 clearly different pairs of molecules' rates rightly, but its differences are about as far off as the measured ones are large. Against 19 etch rates of Si, Ge and their compounds, each taken as one site's barrier, it's 27 kJ/mol (30%) off, and orders only 16 of 21 clear pairs rightly, so it doesn't predict selectivities. Its 22 activation energies are 30 kJ/mol (51%) too low on average. No molecule tested an oxidation, fluoride's attack on Si, or any bond of Si or Ge but Si–O, and nothing tested HfO₂, ZrO₂, a low-k film or any III–V compound but AlN. For Si–N bonds, ωB97M-V's barriers are 38 kJ/mol (40%) too low on average against six etch rates of silicon nitride, and they wrongly make it faster than silica in dilute HF. In our own tests, three new searches in place of the one, with an earlier and less thorough way of following them up, moved 102 barriers by 4 kJ/mol (6%) on average, 13 of them by over 10, and by at most 26. Converging and vibrating the structures again in a triple-zeta basis on every atom moved 21 smaller cases' barriers by 1.2 kJ/mol (1.4%) on average, and by at most 4. The forces leave out the grid's response. Adding it, on a finer grid, moved 34 structures' free energies by 0.3 kJ/mol on average (0.4% of a typical barrier), and by at most 3.", "separate_reactants": {"about": "The zero of every level is the cluster alone at 1 mol/L, and the etchant together with its waters at 1 mol/L, each in the continuum.", "cluster": {"centre": "Si2", "centre's_charge": 1.85, "centre's_neighbours": [{"atoms": "Si2–N3", "group": "NH₂, which leaves", "length_ang": 1.702, "bond_order": 0.83, "charge": -1.07, "hydrogen_bonds_accepted": 0}, {"atoms": "Si2–N1", "group": "NH₂", "length_ang": 1.699, "bond_order": 0.83, "charge": -1.06, "hydrogen_bonds_accepted": 0, "angle_from_the_leaving_atom": 107}, {"atoms": "Si2–O4", "group": "OH", "length_ang": 1.661, "bond_order": 0.71, "charge": -0.93, "hydrogen_bonds_accepted": 0, "angle_from_the_leaving_atom": 106}, {"atoms": "Si2–O5", "group": "OH", "length_ang": 1.656, "bond_order": 0.71, "charge": -0.93, "hydrogen_bonds_accepted": 0, "angle_from_the_leaving_atom": 119}], "highest_filled_eV": -9.861, "lowest_empty_eV": 0.706}, "etchant_with_its_waters": {"molecules": "HF + 3 H₂O", "highest_filled_eV": -11.694}}, "mechanism": "associative: the centre takes a new group, and the bond breaks afterwards", "lowest_path_found": [{"point": "the reactants' complex", "molecules": "SiH₇N₂O₂⁺ + F⁻ + 3 H₂O", "free_energy_at_25_C_kJ_per_mol": {"ωB97M-V": -13.1, "PBE0-D3(BJ)": -20.1, "r²SCAN-D4": -23.4, "LC-ωPBE-D3(BJ)": -16.9, "CCSD(T)": -10.2, "ωB97M-V in C-PCM": -7.9}, "energy_without_thermal_terms_by_ωB97M-V_kJ_per_mol": -70.8, "centre": "Si2", "centre's_charge": 1.89, "centre's_neighbours": [{"atoms": "Si2–N5", "group": "NH₃, which leaves", "length_ang": 1.849, "bond_order": 0.52, "charge": -0.82, "hydrogen_bonds_accepted": 0}, {"atoms": "Si2–N1", "group": "NH₂", "length_ang": 1.676, "bond_order": 0.88, "charge": -1.06, "hydrogen_bonds_accepted": 0, "angle_from_the_leaving_atom": 112}, {"atoms": "Si2–O3", "group": "OH", "length_ang": 1.617, "bond_order": 0.81, "charge": -0.94, "hydrogen_bonds_accepted": 0, "angle_from_the_leaving_atom": 103}, {"atoms": "Si2–O4", "group": "OH", "length_ang": 1.617, "bond_order": 0.81, "charge": -0.94, "hydrogen_bonds_accepted": 0, "angle_from_the_leaving_atom": 103}], "imaginary_modes_counted_as_real_per_cm": ["11i"]}, {"point": "saddle 1", "what": "Between the two ends of its descents, Si2–F6 forms.", "unstable_mode_per_cm": "85i", "that_mode_mostly_changes": ["Si2–F6"], "free_energy_at_25_C_kJ_per_mol": {"ωB97M-V": 10.9, "PBE0-D3(BJ)": 12.3, "r²SCAN-D4": 2.9, "LC-ωPBE-D3(BJ)": 11.8, "CCSD(T)": 17.1, "ωB97M-V in C-PCM": 17.5}, "energy_without_thermal_terms_by_ωB97M-V_kJ_per_mol": -47.9, "centre": "Si2", "centre's_charge": 1.86, "centre's_neighbours": [{"atoms": "Si2–N5", "group": "NH₃, which leaves", "length_ang": 1.863, "bond_order": 0.52, "charge": -0.78, "hydrogen_bonds_accepted": 0}, {"atoms": "Si2–N1", "group": "NH₂", "length_ang": 1.693, "bond_order": 0.85, "charge": -1.06, "hydrogen_bonds_accepted": 0, "angle_from_the_leaving_atom": 100}, {"atoms": "Si2–O3", "group": "OH", "length_ang": 1.624, "bond_order": 0.79, "charge": -0.93, "hydrogen_bonds_accepted": 0, "angle_from_the_leaving_atom": 98}, {"atoms": "Si2–O4", "group": "OH", "length_ang": 1.628, "bond_order": 0.79, "charge": -0.93, "hydrogen_bonds_accepted": 0, "angle_from_the_leaving_atom": 97}, {"atoms": "Si2–F6", "group": "F", "length_ang": 2.6, "bond_order": 0.11, "charge": -0.65, "hydrogen_bonds_accepted": 3, "angle_from_the_leaving_atom": 179}], "other_imaginary_modes_counted_as_real_per_cm": ["30i"]}, {"point": "intermediate 1", "what": "an adduct", "molecules": "SiH₇N₂O₂F + 3 H₂O", "free_energy_at_25_C_kJ_per_mol": {"ωB97M-V": -46.7, "PBE0-D3(BJ)": -45.4, "r²SCAN-D4": -50.7, "LC-ωPBE-D3(BJ)": -45.3, "CCSD(T)": -47.7, "ωB97M-V in C-PCM": -44.0}, "energy_without_thermal_terms_by_ωB97M-V_kJ_per_mol": -121.5, "note": "It's the same molecule as intermediate 2, but for its conformer and any protons away from the centre, with a like group named as the one that leaves. So no saddle need be crossed between them.", "centre": "Si2", "centre's_charge": 1.87, "centre's_neighbours": [{"atoms": "Si2–N5", "group": "NH₃, which leaves", "length_ang": 1.959, "bond_order": 0.43, "charge": -0.78, "hydrogen_bonds_accepted": 0}, {"atoms": "Si2–N1", "group": "NH₂", "length_ang": 1.74, "bond_order": 0.75, "charge": -1.02, "hydrogen_bonds_accepted": 1, "angle_from_the_leaving_atom": 90}, {"atoms": "Si2–O3", "group": "OH", "length_ang": 1.675, "bond_order": 0.71, "charge": -0.92, "hydrogen_bonds_accepted": 0, "angle_from_the_leaving_atom": 87}, {"atoms": "Si2–O4", "group": "OH", "length_ang": 1.685, "bond_order": 0.67, "charge": -0.89, "hydrogen_bonds_accepted": 1, "angle_from_the_leaving_atom": 86}, {"atoms": "Si2–F6", "group": "F", "length_ang": 1.713, "bond_order": 0.5, "charge": -0.65, "hydrogen_bonds_accepted": 0, "angle_from_the_leaving_atom": 178}]}, {"point": "saddle 2", "what": "Between the two ends of its descents, Si2–N5 breaks.", "unstable_mode_per_cm": "81i", "that_mode_mostly_changes": ["Si2–N5"], "free_energy_at_25_C_kJ_per_mol": {"ωB97M-V": -31.1, "PBE0-D3(BJ)": -26.9, "r²SCAN-D4": -33.2, "LC-ωPBE-D3(BJ)": -24.2, "CCSD(T)": -32.5, "ωB97M-V in C-PCM": -31.6}, "energy_without_thermal_terms_by_ωB97M-V_kJ_per_mol": -82.3, "centre": "Si2", "centre's_charge": 1.94, "centre's_neighbours": [{"atoms": "Si2–N5", "group": "NH₃, which leaves", "length_ang": 2.876, "bond_order": 0.09, "charge": -0.86, "hydrogen_bonds_accepted": 0}, {"atoms": "Si2–N1", "group": "NH₂", "length_ang": 1.717, "bond_order": 0.77, "charge": -1.03, "hydrogen_bonds_accepted": 1, "angle_from_the_leaving_atom": 78}, {"atoms": "Si2–O3", "group": "OH", "length_ang": 1.619, "bond_order": 0.8, "charge": -0.94, "hydrogen_bonds_accepted": 0, "angle_from_the_leaving_atom": 79}, {"atoms": "Si2–O4", "group": "OH", "length_ang": 1.648, "bond_order": 0.72, "charge": -0.89, "hydrogen_bonds_accepted": 1, "angle_from_the_leaving_atom": 76}, {"atoms": "Si2–F6", "group": "F", "length_ang": 1.626, "bond_order": 0.6, "charge": -0.6, "hydrogen_bonds_accepted": 0, "angle_from_the_leaving_atom": 175}]}, {"point": "the products' complex", "molecules": "SiH₆NO₃F + NH₃ + 2 H₂O", "free_energy_at_25_C_kJ_per_mol": {"ωB97M-V": -90.3, "PBE0-D3(BJ)": -85.6, "r²SCAN-D4": -96.3, "LC-ωPBE-D3(BJ)": -87.4, "CCSD(T)": -91.8, "ωB97M-V in C-PCM": -86.7}, "energy_without_thermal_terms_by_ωB97M-V_kJ_per_mol": -161.6, "centre": "Si2", "centre's_charge": 1.9, "centre's_neighbours": [{"atoms": "Si2–N5", "group": "NH₃, which leaves", "length_ang": 3.836, "bond_order": 0, "charge": -0.83, "hydrogen_bonds_accepted": 1}, {"atoms": "Si2–N1", "group": "NH₃", "length_ang": 1.963, "bond_order": 0.42, "charge": -0.77, "hydrogen_bonds_accepted": 0}, {"atoms": "Si2–O3", "group": "OH", "length_ang": 1.682, "bond_order": 0.68, "charge": -0.9, "hydrogen_bonds_accepted": 1}, {"atoms": "Si2–O4", "group": "OH", "length_ang": 1.645, "bond_order": 0.77, "charge": -0.96, "hydrogen_bonds_accepted": 0}, {"atoms": "Si2–F6", "group": "F", "length_ang": 1.709, "bond_order": 0.51, "charge": -0.65, "hydrogen_bonds_accepted": 0}, {"atoms": "Si2–O9", "group": "OH", "length_ang": 1.685, "bond_order": 0.67, "charge": -0.89, "hydrogen_bonds_accepted": 1}]}], "barrier": {"at_25_C_kJ_per_mol": {"ωB97M-V": 24.0, "PBE0-D3(BJ)": 32.4, "r²SCAN-D4": 26.3, "LC-ωPBE-D3(BJ)": 28.7, "CCSD(T)": 27.3, "ωB97M-V in C-PCM": 25.4}, "range_over_the_methods_kJ_per_mol": 8.4, "that_range_as_percent_of_ωB97M-V's_barrier": 35, "by_ωB97M-V_it_runs": "from the reactants' complex to saddle 1", "its_parts_by_ωB97M-V_kJ_per_mol": {"energy_in_a_vacuum": 52.0, "the_continuum": -29.0, "zero_point_energy": -0.3, "thermal_enthalpy": -0.8, "minus_T_times_entropy": 2.1}, "the_same_rise_by_the_structures'_B3LYP-D4_kJ_per_mol": 36.8}, "rates": [{"celsius": 25, "barrier_by_ωB97M-V_kJ_per_mol": 24.0, "log10_of_the_rate_per_second_with_1_mol_per_L_of_etchant": {"ωB97M-V": 8.6, "PBE0-D3(BJ)": 7.1, "r²SCAN-D4": 8.2, "LC-ωPBE-D3(BJ)": 7.8, "CCSD(T)": 8.0, "ωB97M-V in C-PCM": 8.3}, "log10_of_the_dilute_rate_constant_from_the_separate_reactants_by_ωB97M-V_L_per_mol_s": "so high that the reactants' meeting would limit it"}, {"celsius": 80, "barrier_by_ωB97M-V_kJ_per_mol": 24.2, "log10_of_the_rate_per_second_with_1_mol_per_L_of_etchant": {"ωB97M-V": 9.3, "PBE0-D3(BJ)": 8.0, "r²SCAN-D4": 8.9, "LC-ωPBE-D3(BJ)": 8.6, "CCSD(T)": 8.8, "ωB97M-V in C-PCM": 8.9}}], "another_path": {"mechanism": "associative: the centre takes a new group, and the bond breaks afterwards", "points": ["the reactants' complex", {"point": "saddle 3", "what": "Between the two ends of its descents, Si2–F6 forms.", "unstable_mode_per_cm": "112i", "that_mode_mostly_changes": ["Si2–F6"], "free_energy_at_25_C_kJ_per_mol": {"ωB97M-V": 17.2, "PBE0-D3(BJ)": 17.5, "r²SCAN-D4": 9.9, "LC-ωPBE-D3(BJ)": 16.5, "CCSD(T)": 23.8, "ωB97M-V in C-PCM": 25.2}, "energy_without_thermal_terms_by_ωB97M-V_kJ_per_mol": -40.4, "centre": "Si2", "centre's_charge": 1.87, "centre's_neighbours": [{"atoms": "Si2–N5", "group": "NH₂, which leaves", "length_ang": 1.69, "bond_order": 0.85, "charge": -1.06, "hydrogen_bonds_accepted": 0}, {"atoms": "Si2–N1", "group": "NH₃", "length_ang": 1.857, "bond_order": 0.52, "charge": -0.78, "hydrogen_bonds_accepted": 0, "angle_from_the_leaving_atom": 102}, {"atoms": "Si2–O3", "group": "OH", "length_ang": 1.634, "bond_order": 0.77, "charge": -0.92, "hydrogen_bonds_accepted": 0, "angle_from_the_leaving_atom": 118}, {"atoms": "Si2–O4", "group": "OH", "length_ang": 1.62, "bond_order": 0.8, "charge": -0.94, "hydrogen_bonds_accepted": 0, "angle_from_the_leaving_atom": 120}, {"atoms": "Si2–F6", "group": "F", "length_ang": 2.638, "bond_order": 0.09, "charge": -0.69, "hydrogen_bonds_accepted": 2, "angle_from_the_leaving_atom": 81}]}, {"point": "intermediate 2", "what": "an adduct", "molecules": "SiH₇N₂O₂F + 3 H₂O", "free_energy_at_25_C_kJ_per_mol": {"ωB97M-V": -44.7, "PBE0-D3(BJ)": -41.9, "r²SCAN-D4": -49.2, "LC-ωPBE-D3(BJ)": -41.6, "CCSD(T)": -45.4, "ωB97M-V in C-PCM": -40.8}, "energy_without_thermal_terms_by_ωB97M-V_kJ_per_mol": -117.8, "note": "It's the same molecule as intermediate 1, but for its conformer and any protons away from the centre, with a like group named as the one that leaves. So no saddle need be crossed between them.", "centre": "Si2", "centre's_charge": 1.86, "centre's_neighbours": [{"atoms": "Si2–N5", "group": "NH₂, which leaves", "length_ang": 1.74, "bond_order": 0.75, "charge": -1.02, "hydrogen_bonds_accepted": 1}, {"atoms": "Si2–N1", "group": "NH₃", "length_ang": 1.979, "bond_order": 0.41, "charge": -0.77, "hydrogen_bonds_accepted": 0, "angle_from_the_leaving_atom": 90}, {"atoms": "Si2–O3", "group": "OH", "length_ang": 1.66, "bond_order": 0.72, "charge": -0.95, "hydrogen_bonds_accepted": 0, "angle_from_the_leaving_atom": 118}, {"atoms": "Si2–O4", "group": "OH", "length_ang": 1.674, "bond_order": 0.71, "charge": -0.92, "hydrogen_bonds_accepted": 0, "angle_from_the_leaving_atom": 124}, {"atoms": "Si2–F6", "group": "F", "length_ang": 1.736, "bond_order": 0.47, "charge": -0.62, "hydrogen_bonds_accepted": 1, "angle_from_the_leaving_atom": 91}]}, "intermediate 1", "saddle 2", "the products' complex"], "barrier_at_25_C_kJ_per_mol": {"ωB97M-V": 30.3, "PBE0-D3(BJ)": 37.6, "r²SCAN-D4": 33.3, "LC-ωPBE-D3(BJ)": 33.4, "CCSD(T)": 34.0, "ωB97M-V in C-PCM": 33.2}}, "net_reaction": {"about": "That bond's reaction with the neutral reagent, between separate molecules in the continuum with no explicit water, each at 1 mol/L but for water, which is pure. Against eight measured equilibria, ωB97M-V's net reactions are 28 kJ/mol (109%) too favourable for the four in which HF replaces a borate's OH, and 6 (47%) off on average for the rest. Against the NBS tables (Wagman et al., J. Phys. Chem. Ref. Data 11, Suppl. 2, 1982), ωB97M-V in SMD hydrates a lone HF 14 kJ/mol (43%) too weakly, and a water 4 kJ/mol (16%) too strongly, which by itself makes the side with HF too high.", "smiles": "F + N[Si](N)(O)O >> N + N[Si](O)(O)F", "free_energy_at_25_C_kJ_per_mol": {"ωB97M-V": -86.0, "PBE0-D3(BJ)": -82.2, "r²SCAN-D4": -90.5, "LC-ωPBE-D3(BJ)": -82.2, "CCSD(T)": -85.8, "ωB97M-V in C-PCM": -88.7}, "energy_without_thermal_terms_by_ωB97M-V_kJ_per_mol": -83.3}, "other_saddles_or_held_points": {"about": "These are the structures' own B3LYP-D4 energies, with no thermal terms, above the reactants' complex. None is on the paths above.", "list": [{"between": ["the products' complex", "an adduct"], "is_a_saddle": true, "energy_kJ_per_mol": 0.7, "changing_bonds_ang": ["Si–N 2.96"]}, {"between": ["an adduct", "an adduct"], "is_a_saddle": true, "energy_kJ_per_mol": 10.4, "changing_bonds_ang": ["Si–F 2.49"]}, {"between": ["an adduct", "an adduct"], "is_a_saddle": true, "energy_kJ_per_mol": 25.0, "changing_bonds_ang": ["N–H 1.43", "F–H 1.25", "O–H 1.12", "O–H 1.12"]}, {"between": ["the reactants' complex", "an adduct"], "is_a_saddle": true, "energy_kJ_per_mol": 27.3, "changing_bonds_ang": ["Si–O 2.82"]}, {"between": ["an adduct", "an adduct"], "is_a_saddle": true, "energy_kJ_per_mol": 29.2, "changing_bonds_ang": ["N–H 1.45", "F–H 1.11", "O–H 1.11", "O–H 1.25"]}, {"between": ["an adduct", "an adduct"], "is_a_saddle": true, "energy_kJ_per_mol": 36.0, "changing_bonds_ang": ["F–H 1.35", "O–H 1.06", "O–H 1.17", "O–H 1.25"]}, {"between": ["an adduct", "an adduct"], "is_a_saddle": true, "energy_kJ_per_mol": 38.9, "changing_bonds_ang": ["O–H 1.24", "F–H 1.30", "O–H 1.09", "O–H 1.18"]}]}, "starts_in_the_search": 9165, "series": ["Si–NH₂, with NH₂ or OH on the centre, in which what changes is the number of OH groups on the centre", "Si(NH₂)(OH)₂–NH₂ with each etchant"], "structures_ang": {"the separate cluster": ["N -1.105 -0.636 -1.033", "Si 0.102 0.155 -0.137", "N -0.211 -0.137 1.510", "O 1.692 -0.255 -0.388", "O 0.032 1.710 -0.703", "H -1.386 -1.586 -0.805", "H -1.252 -0.430 -2.019", "H -1.145 -0.020 1.897", "H 0.505 0.013 2.217", "H 1.991 -1.107 -0.038", "H 0.778 2.294 -0.502"], "the reactants' complex": ["N 1.271 -2.481 2.145", "Si 0.336 -1.380 1.295", "O -0.348 -0.340 2.327", "O -0.613 -2.167 0.248", "N 1.355 -0.287 0.207", "F -0.366 1.369 -1.038", "O -1.341 1.906 1.319", "O 0.845 2.699 -2.963", "O -1.763 -0.738 -1.670", "H 1.603 -3.351 1.735", "H 1.763 -2.237 3.002", "H -0.759 0.513 1.993", "H 2.040 0.264 0.739", "H 0.751 0.402 -0.324", "H 1.889 -0.817 -0.493", "H -1.533 -1.034 -2.564", "H -2.310 1.910 1.283", "H -1.042 1.794 0.375", "H -1.064 -1.678 -0.502", "H 0.197 3.315 -3.334", "H -1.268 0.116 -1.537", "H 0.359 2.223 -2.242"], "saddle 1": ["N -0.245 1.590 -0.916", "Si 0.190 0.975 0.601", "O 1.671 0.322 0.734", "O -0.925 0.410 1.643", "N 0.539 2.572 1.493", "F -0.293 -1.245 -0.665", "O -0.521 -0.988 -3.260", "O -2.415 -1.649 0.713", "O 1.797 -2.350 0.319", "H -0.467 0.950 -1.674", "H -0.813 2.434 -0.969", "H 1.815 -0.651 0.613", "H -1.526 -0.337 1.387", "H 1.315 3.098 1.070", "H -0.272 3.204 1.507", "H 0.797 2.411 2.475", "H -0.408 -1.121 -2.284", "H 0.366 -0.777 -3.585", "H -2.341 -2.457 1.243", "H -1.640 -1.668 0.087", "H 0.957 -2.105 -0.159", "H 2.421 -2.618 -0.372"], "intermediate 1": ["N 1.583 0.907 -0.602", "Si 0.530 -0.213 -1.418", "O 1.101 -1.470 -2.365", "O -1.123 -0.178 -1.088", "N 0.677 -1.442 0.100", "F 0.343 0.842 -2.754", "O -2.665 -0.947 1.049", "O -0.467 -0.139 2.585", "O 0.048 2.297 1.314", "H 2.275 0.549 0.055", "H 2.011 1.627 -1.182", "H 1.184 -1.246 -3.303", "H -1.628 0.393 -1.686", "H 0.093 -2.272 -0.040", "H 1.633 -1.785 0.230", "H -1.322 -0.401 2.176", "H -2.166 -0.672 0.243", "H -3.439 -0.365 1.077", "H 0.378 -1.020 0.996", "H -0.299 0.764 2.231", "H 0.649 2.902 1.774", "H 0.605 1.868 0.606"], "saddle 2": ["N 1.260 -0.580 0.284", "Si 0.450 0.821 -0.292", "O -0.735 0.566 -1.365", "O 0.089 2.014 0.786", "N -1.551 -0.372 1.394", "F 1.610 1.578 -1.144", "O 0.691 -2.909 -1.219", "O 1.921 3.948 1.632", "O -1.788 -1.872 -1.666", "H 0.921 -0.969 1.163", "H 2.278 -0.503 0.324", "H -1.158 -0.330 -1.471", "H -0.582 1.750 1.435", "H -2.457 0.091 1.284", "H -1.451 -0.573 2.392", "H -1.642 -1.276 0.926", "H 0.965 -2.082 -0.740", "H 1.243 -2.934 -2.016", "H 1.710 4.747 1.126", "H 1.262 3.285 1.331", "H -0.935 -2.373 -1.592", "H -2.100 -2.028 -2.570"], "the products' complex": ["N 0.880 -1.343 -0.652", "Si -0.148 0.249 -0.138", "O 1.336 0.946 0.234", "O -0.725 0.292 -1.678", "N -2.392 2.282 -2.494", "F -1.016 1.622 0.394", "O 0.725 -2.178 2.763", "O 2.923 -0.538 2.077", "O -0.874 -0.742 1.014", "H 1.439 -1.726 0.116", "H 1.528 -1.139 -1.418", "H 1.269 1.853 0.567", "H -1.348 1.046 -1.935", "H -2.679 2.190 -3.472", "H 0.266 -2.095 -0.979", "H 2.225 -1.166 2.366", "H 2.455 0.039 1.438", "H -1.950 3.200 -2.405", "H 0.101 -1.730 2.145", "H -3.251 2.320 -1.940", "H 0.780 -3.091 2.443", "H -1.541 -0.290 1.552"], "saddle 3": ["N -1.236 -2.412 1.316", "Si -0.608 -0.754 0.762", "O -1.731 0.167 1.509", "O 0.839 -0.719 1.490", "N -0.701 -0.903 -0.919", "F -0.319 1.784 0.106", "O -2.019 2.311 -1.807", "O 2.989 -0.246 0.020", "O 2.017 2.092 -0.898", "H -2.220 -2.570 1.061", "H -0.700 -3.194 0.915", "H -1.548 1.102 1.271", "H 1.669 -0.559 0.952", "H -0.385 -1.759 -1.372", "H -1.177 -2.520 2.337", "H 3.782 -0.072 0.551", "H -0.517 -0.087 -1.498", "H -2.483 1.476 -1.965", "H 2.729 0.636 -0.365", "H -1.376 2.105 -1.076", "H 1.910 2.126 -1.860", "H 1.087 1.997 -0.529"], "intermediate 2": ["N -2.451 -1.258 0.253", "Si -1.005 0.031 0.659", "O -0.006 -1.279 0.868", "O -1.951 0.485 1.964", "N -1.162 0.707 -0.937", "F 0.213 1.202 1.054", "O 0.957 -0.476 -2.422", "O 2.543 -1.022 -0.199", "O 2.903 1.577 0.814", "H -2.255 -1.807 -0.589", "H -3.366 -0.815 0.120", "H 0.944 -1.154 0.635", "H -1.561 1.185 2.507", "H -0.873 1.677 -1.049", "H -2.009 0.543 -1.478", "H -2.561 -1.931 1.018", "H 0.191 -0.056 -1.944", "H 1.281 0.209 -3.026", "H 2.832 -0.145 0.136", "H 2.097 -0.822 -1.056", "H 3.303 1.618 1.696", "H 1.937 1.530 0.975"]}, "run_times": ["search by a learned potential (OrbMol-v2) plus a model of solvation, 4 runs (11 to 22 atoms): 59 to 1,679 s each on 16 vCPUs (AMD EPYC, Intel Xeon).", "convergence of saddles, with the descents to their ends, by B3LYP-D4 in C-PCM water, in PySCF, 10 runs (22 atoms): 135 to 431 s each on 8 vCPUs (AMD EPYC, Intel Xeon).", "relaxation of the lowest candidates by B3LYP-D4 in C-PCM water, in PySCF, 6 runs (22 atoms): 113 to 407 s each on 8 vCPUs (AMD EPYC, Intel Xeon).", "vibrations by B3LYP-D4 in C-PCM water, in PySCF, 7 runs (22 atoms): 278 to 436 s each on 16 vCPUs (AMD EPYC, Intel Xeon).", "def2-TZVPD single points in PySCF, in four functionals in SMD water, and in ωB97M-V also in C-PCM and a vacuum, 19 runs (2 to 22 atoms): 11 to 610 s each on 4 vCPUs (AMD EPYC, Intel Xeon).", "relaxation of the lowest candidates by B3LYP-D4 in C-PCM water, in PySCF, 9 runs (2 to 11 atoms): 12 to 117 s each on 4 vCPUs (AMD EPYC, Intel Xeon).", "vibrations by B3LYP-D4 in C-PCM water, in PySCF, 6 runs (2 to 11 atoms): 7 to 155 s each on 4 vCPUs (AMD EPYC, Intel Xeon).", "search by a learned potential (OrbMol-v2) plus a model of solvation, 3 runs (2 to 9 atoms): 11 to 216 s each on 4 vCPUs (AMD EPYC)."]}